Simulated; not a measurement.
{"formula": "Zr2Nb2Pt", "space_group": "I4/mmm", "property": "electric field gradients and quadrupole couplings", "method": {"name": "r²SCAN", "program": "dft", "known_error": "These runs use's own PAW data, which differ from the ground state's."}, "notes": ["The gradients are for atoms at rest. Vzz is the tensor's principal value of largest size. A coupling is the size of eQVzz/h, for the isotope's tabulated quadrupole moment Q (Stone, IAEA, INDC(NDS)-0833, 2021).", "Spin–orbit coupling is left out, which can move the gradients at and beside Pt. In our tests it moved some heavy elements' by next to nothing, and Bi's in Bi₂Se₃ by over half.", "We haven't compared a gradient at Pt with measurement, so the known error doesn't cover it."], "caution": "Some of these results are doubtful; see the notes after them.", "values": {"sites": {"Zr": {"Vzz_1e21_V_per_m2": 1.11, "asymmetry": 0.0, "isotope": "91Zr", "quadrupole_coupling_size_MHz": 4.71, "highest_NQR_line_MHz": 1.41}, "Nb": {"Vzz_1e21_V_per_m2": 6.52, "asymmetry": 0.0, "isotope": "93Nb", "quadrupole_coupling_size_MHz": 50.5, "highest_NQR_line_MHz": 8.41}, "Pt": {"Vzz_1e21_V_per_m2": -26.3, "asymmetry": 0.0, "Vzz_axis": "along c"}}}, "structure": {"cell": {"a": 3.382, "c": 16.636}, "sites": [["Zr", "4e", 0, 0, 0.4018], ["Nb", "4e", 0, 0, 0.2052], ["Pt", "2a", 0, 0, 0]], "relaxed_in": "r²SCAN", "starting_structure": "a calculated one, made by putting other elements into a structure from the Materials Project or the Crystallography Open Database and relaxing it with the learned potential PET-OMat"}, "ground_state": {"method": "r²SCAN", "program": "dft", "energy_above_hull_meV_per_atom": 12, "magnetic_order": "none"}, "notes_on_the_results": {"notes": ["By Löwdin's projections in the DFT code, Pt's d orbitals hold 8.94 electrons, and dxy + dx²−y² − (dxz + dyz)/2 − dz² is +0.05, with z along the axis of Vzz. These counts move charge from anions to cations, so they compare only between sites with like neighbours, and to about 0.03 electron. A positive imbalance makes Vzz more positive, but uneven p orbitals, which aren't counted, often outweigh it.", "The gradient at Pt is what is left of large parts that cancel.", "At Zr and Nb, a coarser mesh of k-points may change the gradient by up to a quarter, or by 0.04 × 10²¹ V/m² where it is small."]}, "run_times": {"this_property": ["r²SCAN single point with electric field gradients (5 atoms, 4,608 k-points): 91 s on 4 vCPUs (Intel Xeon).", "r²SCAN single point with electric field gradients on a coarser k-mesh as a check (5 atoms, 2,048 k-points): 21 s on 4 vCPUs (Intel Xeon).", "r²SCAN single point (5 atoms, 1,125 k-points): 12 s on 4 vCPUs (AMD EPYC).", "Together these used 8.3 vCPU-minutes."]}}